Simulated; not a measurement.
{"formula": "ZrAs2", "space_group": "Pnma", "property": "Seebeck coefficient against doping and temperature", "of": {"carriers": "electrons"}, "method": {"name": "Boltzmann equation at a constant relaxation time, on HSE06's bands with spin–orbit coupling, as our own script fitted them to its levels and r²SCAN's", "program": "The DFT code and BoltzTraP2 26.3.1", "known_error": "In our tests on five undoped semimetals at 300 K, it had the wrong sign in two, and missed the measured coefficients by 8 to 79 μV/K, while it gave another, Fe₂VAl, a false gap of about 1 eV. In later tests with the DFT code on ScAs and WSi₂, whose bands overlap by over 1 eV, it had the right signs, and missed their small coefficients by up to 7 μV/K. Our only test on a doped crystal whose bands overlap by over 0.1 eV in r²SCAN was Cu₃SbSe₄, which is really a semiconductor, and there it missed measured coefficients by up to 370 μV/K. Our checks add no k-points between the lines that a note describes, so a value can occasionally be off by several times what they show, above all where many bands cross near an edge, as in a supercell."}, "notes": ["Each mass is that of one parabolic band with as many electrons and the same conductivity or Seebeck coefficient. Those are of the electrons alone, and count the undoped crystal's own among them.", "The values without an axis are for grains of all orientations side by side.", "While one sign of carrier conducts, the coefficient depends on how the relaxation time changes with energy, and not on its length. The second set of values has scattering in proportion to the density of states, which in doped crystals missed measurements by more, nearly always falling short, and sometimes had the wrong sign. Among undoped semimetals it had the measured sign in CoSi, NbP, NbAs, TaAs and ScAs, but on r²SCAN's bands not in Fe₂VAl.", "Doping only moves the Fermi level in the static crystal's bands, which is crude at 10²¹ per cm³. Phonon drag and polarons are left out, and whether the crystal can be so doped or so heated isn't calculated."], "caution": "Some of these results are doubtful; see the notes after them.", "values": {"net_doping_per_cm3": [1e+18, 1e+19, 1e+20, 1e+21], "seebeck_coefficient_microvolt_per_K": {"300 K": [-6, -6, -8, -13], "600 K": [-8, -8, -12, -27], "900 K": [-7, -7, -11, -37]}, "seebeck_coefficient_with_scattering_by_density_of_states_microvolt_per_K": {"300 K": [2, 1, -3, 6], "600 K": [10, 10, 7, 6], "900 K": [16, 16, 14, 8]}, "seebeck_coefficient_by_axis_microvolt_per_K": {"a": {"300 K": [-26, -26, -24, -12], "600 K": [-41, -41, -40, -24], "900 K": [-45, -45, -46, -37]}, "b": {"300 K": [20, 19, 16, -9], "600 K": [30, 30, 25, -23], "900 K": [35, 34, 29, -30]}, "c": {"300 K": [null, null, null, null], "600 K": [null, null, null, null], "900 K": [-10, -11, -18, null]}}, "conductivity_over_relaxation_time_1e18_per_ohm_m_s": {"300 K": [64, 64, 65, 87], "600 K": [67, 67, 68, 86], "900 K": [72, 72, 72, 88]}, "conductivity_over_relaxation_time_by_axis_1e18_per_ohm_m_s": {"a": {"300 K": [89, 90, 96, 140], "600 K": [90, 90, 95, 140], "900 K": [92, 93, 97, 130]}, "b": {"300 K": [74, 74, 70, 75], "600 K": [81, 80, 78, 78], "900 K": [90, 89, 87, 85]}, "c": {"300 K": [27, 28, 28, 44], "600 K": [30, 30, 30, 44], "900 K": [33, 33, 34, 45]}}, "undoped_seebeck_coefficient_microvolt_per_K": {"300 K": -6, "600 K": -8, "900 K": -6}, "undoped_seebeck_coefficient_with_scattering_by_density_of_states_microvolt_per_K": {"300 K": 2, "600 K": 10, "900 K": 16}, "undoped_seebeck_coefficient_by_axis_microvolt_per_K": {"a": {"300 K": -26, "600 K": -41, "900 K": -45}, "b": {"300 K": 20, "600 K": 30, "900 K": 35}, "c": {"300 K": null, "600 K": null, "900 K": -10}}, "undoped_conductivity_over_relaxation_time_1e18_per_ohm_m_s": {"300 K": 64, "600 K": 67, "900 K": 72}, "undoped_conductivity_over_relaxation_time_by_axis_1e18_per_ohm_m_s": {"a": {"300 K": 89, "600 K": 90, "900 K": 92}, "b": {"300 K": 74, "600 K": 81, "900 K": 90}, "c": {"300 K": 27, "600 K": 30, "900 K": 33}}, "undoped_carriers_of_each_sign_per_cm3": {"300 K": 3.1e+20, "600 K": 3.4e+20, "900 K": 4e+20}, "fermi_level_above_the_conduction_band_bottom_eV": {"300 K": [0.2, 0.2, 0.22, 0.38], "600 K": [0.2, 0.2, 0.22, 0.37], "900 K": [0.19, 0.19, 0.21, 0.36]}, "conductivity_mass_in_electron_masses": {"300 K": [0.39, 0.39, 0.41, 0.43], "600 K": [0.4, 0.4, 0.41, 0.45], "900 K": [0.42, 0.42, 0.43, 0.48]}, "seebeck_mass_in_electron_masses": {"300 K": [1.0, 1.0, 1.0, 1.1], "600 K": [1.1, 1.1, 1.1, 1.1], "900 K": [1.1, 1.1, 1.1, 1.1]}, "highest_power_factor_over_relaxation_time_1e10_W_per_m_K2_s": {"300 K": 1.9, "600 K": 6.3, "900 K": 12}, "doping_at_that_power_factor_per_cm3": {"300 K": 7e+20, "600 K": 1e+21, "900 K": 1e+21}, "seebeck_coefficient_at_that_power_factor_microvolt_per_K": {"300 K": -15, "600 K": -27, "900 K": -37}, "overlap_of_these_bands_eV": 0.47}, "structure": {"cell": {"a": 6.831, "b": 3.714, "c": 9.087}, "sites": [["Zr", "4c", 0.225, 0.25, 0.1612], ["As", "4c", 0.0844, 0.25, 0.8514], ["As", "4c", 0.1179, 0.25, 0.458]], "relaxed_in": "r²SCAN", "starting_structure": "a measured one from the Crystallography Open Database"}, "ground_state": {"method": "r²SCAN", "program": "dft", "energy_above_hull_meV_per_atom": 0, "magnetic_order": "none"}, "notes_on_the_results": {"notes": ["The bands are r²SCAN's, corrected by a fit to HSE06's own levels at 51 k-points. Near the edges the fit misses a point that is left out of it by about 16 meV, on average.", "The bands have an overlap of 0.47 eV. A narrow gap or an overlap can change much with the method, and these results with it. HSE06 was made self-consistent on a thin k-mesh, which can widen a narrow gap by about 0.05 eV.", "Within 0.3 eV of their bottom, the conduction bands have minima at Γ (one valley), at a point near k = (0, 0.09, 0.31) (4 valleys, 0.09 eV higher), at a point near k = (0, 0.19, 0.04) (2 valleys, 0.11 eV higher) and at a point near k = (0.5, 0, 0.37) (2 valleys, shared by 2 bands, 0.23 eV higher). Here k is in the reciprocal axes of the conventional cell. Valleys with a barrier of under 15 meV between them count as one. Where two bands cross, the interpolation can make the crossing look like a valley.", "The sums count the calculated bands' states within 1.2 eV of the band edges, with BoltzTraP2's limit on the Fermi function's argument (fd._FD_XMAX) set to 60. For the second set, our script finds the mean squared velocity at each energy in bins of 0.005 meV, on up to eight randomly shifted k-meshes.", "BoltzTraP2 interpolated the bands from 1,397 k-points that symmetry leaves distinct, and misses further points near the edges by about 5 meV. The crystal's lattice planes lie up to 9.1 Å apart, so each k-point near a band edge was put on a line of 12 across the zone, at right angles to those planes. As a check, the sums were repeated with lines of half as many, and with a Fourier series that is smoother from one line to the next, and on a coarser mesh of the interpolated bands, each time with other random shifts. That changes the given tables of Seebeck coefficients and conductivities by 4% or less, with a coefficient's size taken as at least 86 μV/K and at most 500. Any that it changes by over 5%, or doesn't give, is null, as is an axis's coefficient wherever its conductivity is. So is any mass or power factor that rests on one, or itself changes by over 10%, or whose best doping isn't settled.", "If the real crystal has a gap, even HSE06 may leave it too narrow or closed, since the structure was relaxed without one, which can move the bonds that set it.", "The undoped crystal's own electrons and holes change the coefficient by 10 μV/K or more up to 10²¹ per cm³ at 300 K, up to 10²¹ at 600 K and up to 10²¹ at 900 K, and the second set's often at heavier doping and lower temperature too. Those values hang on the overlap, and on giving electrons and holes the same relaxation time.", "The undoped values hang on the overlap, and the coefficient above all on the assumption that electrons and holes have the same relaxation time. At 300, 600 and 900 K the two sets disagree even in its sign, so the bands alone don't settle it.", "The highest power factor is sought among the dopings of 10¹⁷ to 10²¹ per cm³ that give the coefficient the carriers' own sign, and leave the Fermi level within 0.5 eV of the overlap. At 600 and 900 K it is still rising at one of those limits. At 300, 600 and 900 K its coefficient is under 100 μV/K in size, so the carriers' own conduction of heat would leave a poor thermoelectric.", "The remaining notes are on the crystal's structure and ground state.", "Learned potentials relaxed some other structures of this formula and put them higher, and DFT didn't calculate them, so one may still be lower."]}, "run_times": {"this_property": ["r²SCAN+SOC single point with band energies, 22 runs (12 atoms, 240 k-points): from 28 s (bands at 4 k-points) to 2.6 min (bands at 81 k-points) on 16 vCPUs, summing to 29 min.", "Gaussian-process model of a hybrid's correction to the bands, 4 runs: 2 s each on 4 vCPUs, summing to 8 s.", "HSE06+SOC single point with band energies, 4 runs (12 atoms, 20 k-points, light settings): from 11 min to 16 min (both of those: bands at 9 k-points) on 16 vCPUs (AMD EPYC), summing to 56 min.", "BoltzTraP2, band interpolation and Boltzmann transport, 4 runs (12 atoms, 13 bands): from 31 s to 82 s (both of those: 1,397 irreducible k-points) on 4 vCPUs (AMD EPYC), summing to 3.5 min.", "BoltzTraP2, band interpolation and search for valleys (12 atoms, 13 bands, 678 irreducible k-points): 18 s on 4 vCPUs (AMD EPYC).", "Together these used 23 vCPU-hours."]}}